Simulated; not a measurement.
{"formula": "Cs2Pt3S4", "space_group": "Fmmm", "property": "electronic permittivity and Born charges", "method": {"name": "HSE06 perturbation theory, with the ions held, on the structure from r²SCAN+rVV10", "program": "dft", "known_error": "In our tests of HSE06 on 19 crystals without moments, the electronic permittivity was typically 2% from the measured one, and at worst 35% too low."}, "notes": ["The indices and the reflectance, at normal incidence, hold well below the gap and above the vibrations, and the polarisability is by Clausius and Mossotti's relation. A single permittivity is a mean over directions, and the single index and the reflectance follow from the mean electronic permittivity. The principal indices are listed lowest first, and the birefringence is their spread.", "Tensors have x along a and y in the plane of a and b, and a Born tensor is that of the atom at its site's listed position, with a row for each direction of the field. An element's sites are numbered in the structure's order.", "The structure's stability wasn't tested in HSE06.", "The values leave out spin–orbit coupling.", "The remaining notes are on the crystal's structure and ground state.", "The gap in r²SCAN+rVV10 is typically 20 to 30% too narrow, by our tests."], "caution": "The crystal's structure or ground state is in some doubt; see the notes after the results.", "values": {"electronic_permittivity": 5.49, "refractive_index": 2.34, "principal_refractive_indices": [1.994, 2.492, 2.507], "birefringence": 0.513, "reflectance_below_the_gap": 0.161, "electronic_polarisability_Å3_per_formula_unit": 33.7, "electronic_permittivity_tensor": [[6.21, 0, 0], [0, 6.29, 0], [0, 0, 3.98]], "born_charges_e": [{"site": "Cs", "mean": 1.49, "tensor": [[1.44, 0, 0], [0, 1.63, 0], [0, 0, 1.41]]}, {"site": "Pt1", "mean": 0.4, "tensor": [[-0.71, 0, 0], [0, 1.68, 0], [0, 0, 0.24]]}, {"site": "Pt2", "mean": 0.42, "tensor": [[1.12, 1.05, 0], [1.14, -0.11, 0], [0, 0, 0.25]]}, {"site": "S", "mean": -1.06, "tensor": [[-1.1, 0, 0], [0, -1.18, 0.11], [0, 0.05, -0.89]]}]}, "structure": {"cell": {"a": 6.414, "b": 10.937, "c": 13.447}, "sites": [["Cs", "8i", 0, 0, 0.3444], ["Pt", "4a", 0, 0, 0], ["Pt", "8e", 0.25, 0.25, 0], ["S", "16m", 0, 0.168, 0.1098]], "relaxed_in": "r²SCAN+rVV10", "starting_structure": "a measured one from the Crystallography Open Database"}, "ground_state": {"method": "r²SCAN+rVV10", "program": "dft", "energy_above_hull_meV_per_atom": 0, "magnetic_order": "none"}, "notes_on_the_results": {"notes": ["The remaining notes are on the crystal's structure and ground state.", "Learned potentials relaxed some other structures of this formula and put them higher, and DFT didn't calculate them, so one may still be lower."]}, "run_times": {"this_property": ["HSE06 single point (9 atoms, 3×3×3 k-mesh): 11 s on 16 vCPUs (AMD EPYC).", "HSE06 DFPT permittivity and Born charges with their ground state (9 atoms, 3×3×3 k-mesh, further k-points of its own for the field's response): 55 s on 16 vCPUs (AMD EPYC).", "Together these used 18 vCPU-minutes."]}}